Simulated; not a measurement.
{"formula": "Na2MgB4N4H20", "space_group": "I4_1/a", "property": "surface energy and band edges", "of": {"face": "(1 0 0)", "termination": "H (out of 3 H), with H at 0.22 Å, half a plane of NaB2 at 0.83 Å, H at 1.14 Å, H at 1.25 Å, 2 H (out of 3 H) at 1.67 Å and 2 N at 2.00 Å beneath it as cut"}, "method": {"name": "r²SCAN on a slab", "program": "dft"}, "notes": ["The cut isn't flat, but goes round some atoms.", "The slab is bare and stoichiometric. A learned potential (PET-OMat) chose its cut and starting positions, from which r²SCAN relaxed it, with its middle held.", "The remaining notes are on the crystal's structure and ground state.", "The gap in r²SCAN is typically 20 to 30% too narrow, by our tests."], "caution": "Some of these results are doubtful; see the notes after them.", "values": {"surface_energy_J_per_m2": null, "ionisation_energy_eV": null, "electron_affinity_eV": null}, "structure": {"origin_choice": 2, "cell": {"a": 9.368, "c": 12.299}, "sites": [["Na", "8c", 0, 0, 0], ["Mg", "4b", 0, 0.25, 0.625], ["B", "16f", 0.0444, 0.0049, 0.2288], ["N", "16f", 0.1302, 0.3769, 0.7221], ["H", "16f", -0.0115, 0.4081, 0.2992], ["H", "16f", 0.0675, 0.0831, 0.4646], ["H", "16f", 0.0653, 0.0417, 0.8122], ["H", "16f", 0.1126, 0.0684, 0.158], ["H", "16f", 0.1612, 0.0302, 0.5667]], "relaxed_in": "r²SCAN", "starting_structure": "a measured one from the Crystallography Open Database", "slab": {"atoms": 310, "thickness_A": 23.4, "surface_cell": {"a": 9.37, "b": 12.3, "gamma": 90.0}}}, "ground_state": {"method": "r²SCAN", "program": "dft", "energy_above_hull_meV_per_atom": 37, "magnetic_order": "none"}, "notes_on_the_results": {"notes": ["More than 3.5 Å below the face, neighbouring atoms move 0.7 Å against each other as the slab relaxes, so it may no longer be a piece of this crystal. So its figures are unreliable, and none is given as a value.", "The cut breaks 8.7 Na–H (2.30 to 2.42 Å) bonds per nm², besides 5.2 Na–H (2.75 Å) contacts, for the two new faces together."], "on_the_method": {"known_error": "None applies, since it gives no value."}}, "run_times": {"this_property": ["The learned potential PET-OMat, first guess at the structure, which DFT may not use (62 atoms): 14 s on 4 vCPUs (AMD EPYC).", "The learned potential PET-OMat, screening and relaxations of candidate slabs, 9 runs: from 10 s (at most 128 atoms) to 22 min (at most 128 atoms, 1 face) on 16 vCPUs (AMD EPYC), summing to 92 min.", "r²SCAN single point, 23 runs: from 9 s (62 atoms, 36 k-points) to 17 min (310 atoms, 24 k-points, cell with vacuum) on 16 vCPUs (AMD EPYC), summing to 74 min.", "r²SCAN relaxation in a fixed cell, 3 runs (4 k-points, cell with vacuum): from 66 s (186 atoms, 8 steps) to 2.2 min (310 atoms, 10 steps) on 16 vCPUs (AMD EPYC), summing to 5.4 min.", "r²SCAN single point with band energies (310 atoms, 6 k-points, bands at 12 k-points, cell with vacuum): 2.9 min on 16 vCPUs (AMD EPYC).", "r²SCAN single point with band energies, 2 runs (62 atoms, bands at 1 k-point): 8 s (2×2×2 k-mesh) and 9 s (16 k-points) on 4 vCPUs (AMD EPYC).", "HSE06 single point with band energies (62 atoms, 2×2×2 k-mesh, bands at 1 k-point): 14 s on 16 vCPUs (AMD EPYC).", "Together these used 47 vCPU-hours.", "These runs were for 7 cuts of its faces together."]}}